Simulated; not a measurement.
{"formula": "Mg8CoAg2", "space_group": "Immm", "property": "altermagnetism and spin splitting", "method": {"name": "r²SCAN", "program": "dft", "known_error": "Its classing of a given order agreed with a second analysis for all 137 antiferromagnets in our tests, so it is as sure as the calculated order and structure."}, "notes": ["The remaining notes are on the crystal's structure and ground state.", "r²SCAN puts the magnetic metals Cr, Fe and Co too low in energy beside many of their compounds, so one that has been made can seem unstable, most of all where that element is among its competing phases.", "r²SCAN can give a metal moments that are too large, or that the real one lacks, and can choose the wrong order."], "values": {"is_altermagnet": false, "largest_spin_moment_within_a_sphere_μB": 1.77}, "structure": {"cell": {"a": 4.622, "b": 7.678, "c": 12.066}, "sites": [["Mg", "4g", 0, 0.3128, 0], ["Mg", "4i", 0, 0, 0.1357], ["Mg", "8l", 0, 0.2182, 0.3488], ["Co", "2b", 0, 0.5, 0.5], ["Ag", "4j", 0.5, 0, 0.2975]], "relaxed_in": "r²SCAN", "starting_structure": "a calculated one from the Alexandria database"}, "ground_state": {"method": "r²SCAN", "program": "dft", "energy_above_hull_meV_per_atom": 86, "magnetic_order": "antiferromagnetic"}, "notes_on_the_results": {"notes": ["In the calculated order, spins are opposed in all of the Co–Co pairs at 4.62 Å. The real crystal's pattern can be another.", "It isn't an altermagnet, since a translation takes one spin's atoms to the other's, which makes the two spins' bands the same at every k-point. None of the orders that were searched is one."]}}